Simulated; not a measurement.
{"formula": "ZrNi2Zn20", "space_group": "Fd-3m", "property": "dilute substitutional solute", "of": {"solute": "Sn"}, "method": {"name": "r²SCAN supercell, relaxed in a fixed cell and corrected for its strain", "program": "dft", "known_error": "In pure non-magnetic metals, plain r²SCAN missed 22 measured heats of solution by 0.13 eV on average and up to 0.5, 32 changes of volume by 0.6 Å³ and up to 3.8, with transition metals' the worst, and 18 bindings with a vacancy by 0.07 eV and up to 0.2, and all three heats at saturation were 0.3 to 0.7 eV too high; no compound was checked."}, "notes": ["One atom of Sn took the place of one of Zn or Zr or Ni in a supercell of 92 atoms that repeats every 9.7 Å, and the atoms were relaxed in the fixed cell. Each of five unlike sites was calculated.", "An element's sites are numbered in the order in which the structure lists them."], "structure": {"origin_choice": 2, "cell": {"a": 13.714}, "sites": [["Zr", "8a", 0.125, 0.125, 0.125], ["Ni", "16d", 0.5, 0.5, 0.5], ["Zn", "16c", 0, 0, 0], ["Zn", "48f", 0.4881, 0.125, 0.125], ["Zn", "96g", 0.0601, 0.0601, 0.3235]], "relaxed_in": "r²SCAN", "starting_structure": "a calculated one from the Materials Project"}, "values": {"replaces": "Zn", "site": ["Zn", "16c", 0, 0, 0], "heat_of_solution_from_its_element_eV": 0.11, "chemical_potential_of_the_replaced_atom_for_that_heat_from_its_element_eV": -0.14, "heat_of_solution_at_saturation_eV": 0.17, "change_of_volume_Å3_per_solute_atom": 7.5}, "ground_state": {"method": "r²SCAN", "program": "dft", "energy_above_hull_meV_per_atom": 0, "magnetic_order": "none"}, "notes_on_the_results": {"notes": ["Its heat of solution on Zn1 is 0.11 eV, counted from grey Sn (space group Fd-3m). That is for the growth of the host that favours the solute most, with a chemical potential, counted from the element at 0 K, of −0.14 eV for Zn, in equilibrium with solid ZrNi₂Zn₃ from Alexandria. The heat would be 0.75 eV on Zn3, 1.12 eV on Zn2, 1.33 eV on Zr and 2.52 eV on Ni, in the growth that favours each. So those differences needn't be site preferences. The Sn prefers the site of Zn1 to that of Zr by 2.66 eV where the host is grown poorest in Zn, the site of Zn1 to that of Zr by 1.07 eV where it is poorest in Zr, and the site of Zn1 to that of Zr by 1.48 eV where it is poorest in Ni. At saturation the heat on Zn1 is 0.17 eV, with chemical potentials, counted from the elements at 0 K, of 0.00 eV for Sn and −0.08 eV for Zn, in equilibrium with elemental Sn, solid Ni₂Zn₁₁ from the Materials Project and solid ZrNiSn from the Materials Project. The higher the heat at saturation, the less dissolves. r²SCAN puts grey tin about 0.1 eV too low beside the metal, which raises a heat that is counted from it.", "With the Sn on Zn1, relaxing moves the nearest atoms: 12 Zn by 0.09 Å outwards; 2 Zr by 0.02 Å inwards. The Sn stays on the site, and as nearest neighbours has 2 Zr at 2.95 Å and 12 Zn at 3.00 Å. By the cell's stress and the host's bulk modulus, each atom of Sn would swell the crystal by 7.5 Å³, or 54% of a mean atom's volume. This state has no moments, and no run started with one on the solute.", "On Zn3 the Sn would change the volume by +10.1 Å³, and has 10 Zn at 2.65 to 3.06 Å, 1 Ni at 2.70 Å and 1 Zr at 2.97 Å. On Zn2 it would change the volume by +12.2 Å³, and has 2 Ni at 2.47 Å and 10 Zn at 2.67 to 2.82 Å. On Zr it would change the volume by +10.4 Å³, and has 16 Zn at 3.05 to 3.08 Å. On Ni it would change the volume by +24.8 Å³, and has 12 Zn at 2.56 to 2.88 Å.", "No site between the atoms was calculated. Each cell was relaxed again after the Sn had been pushed 0.3 Å off its place, so that no symmetry could hold it. That gained no more than 0.02 eV. A lower form may still have been missed. Zero-point motion and the entropy of vibrations are left out."]}, "run_times": {"this_property": ["Choice of a supercell: 1 s on 16 vCPUs (AMD EPYC).", "r²SCAN single point, 13 runs: from 20 s (46 atoms, 6×6×6 k-mesh) to 13 min (92 atoms, 108 k-points) on 16 vCPUs, summing to 41 min.", "r²SCAN relaxation in a fixed cell, 15 runs (92 atoms, 18 k-points): from 47 s (4 steps) to 4.2 min (5 steps) on 16 vCPUs, summing to 25 min.", "Together these used 18 vCPU-hours.", "Its runs, timed or not, include those on the perfect crystal, but not any shared ones behind its elements' energies and its competing phases."]}}